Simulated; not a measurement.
{"formula": "C11H9NO4", "space_group": "P2_1", "property": "relaxed structure and formation energy", "method": {"name": "r²SCAN+rVV10", "program": "dft", "known_error": "On molecular and organic crystals with hydrogen in our tests, none with a Hubbard U, it put 14 formation energies 0.1 eV per atom below their measured enthalpies, and made volumes 5% too small, on average. Its competing phases and elements may have used any of our builds. Put on one zero, their energies agreed within 0.13 meV per atom in nine of ten, but about one magnetic run in fifty ended in another state."}, "notes": ["The hull is built from a list of measured and predicted phases of these elements, in the same method. Most of those were relaxed by a learned potential and then loosely by DFT, which in a few left the potential's cell as it was.", "The formation energy leaves out zero-point energy, which matters with so much hydrogen.", "The cohesive energy is relative to free atoms, and not to free molecules.", "An organic compound can lie far above the hull and still keep, since its bonds change only over high barriers.", "The groups are judged by their atoms' distances, and leave out bonds to metals.", "A label such as C1 counts that element's sites, in the structure's order.", "The formation energy is relative to graphite, H₂ molecules, O₂ molecules and N₂ molecules.", "Our list of phases has no other structure of this formula, so none was compared.", "In a crystal of molecules, the gap in r²SCAN+rVV10 was typically 35 to 45% narrower than by G₀W₀ in our tests."], "values": {"formation_energy_eV_per_atom": -0.353, "energy_above_hull_meV_per_atom": 194, "cohesive_energy_eV_per_atom": 5.23, "band_gap_eV": 3.09, "gap_is_direct": false, "least_direct_gap_eV": 3.14, "density_g_per_cm3": 1.56, "volume_Å3_per_atom": 9.35, "magnetic_order": "none", "covalent_groups_of_non_metals_per_formula_unit": {"C11H9NO4": 1}, "dimensions_of_bonding": 0, "is_polar": true, "nearest_neighbours_Å": {"H–O": 0.99, "C–H": 1.08, "C–O": 1.21, "C–C": 1.38, "C–N": 1.39}, "neighbours": {"C1": "3 H at 1.09 Å and 1 C at 1.51 Å", "C2 and C7": "3 C at 1.38 to 1.48 Å", "C3": "1 H at 1.10 Å, 1 N at 1.46 Å and 2 C at 1.51 and 1.52 Å", "C4, C5, C10 and C11": "1 H at 1.08 to 1.09 Å and 2 C at 1.38 to 1.40 Å (C–C–C 117 to 121°)", "C6 and C8": "1 O at 1.21 to 1.22 Å, 1 N at 1.39 to 1.41 Å and 1 C at 1.48 Å", "C9": "2 O at 1.21 and 1.33 Å (125° apart) and 1 C at 1.52 Å", "H1, H2, H3, H4, H5, H6, H8 and H9": "1 C at 1.08 to 1.10 Å", "H7": "1 O at 0.99 Å, facing 1 O at 1.72 Å (O–H···O 164°)", "O1": "1 H at 0.99 Å and 1 C at 1.33 Å", "O2, O3 and O4": "1 C at 1.21 to 1.22 Å", "N": "3 C (1 at 1.39, 1 at 1.41 and 1 at 1.46 Å)"}, "lowest_mixture_of_other_formulas": [{"formula": "C", "share_of_atoms": 0.42}, {"formula": "(NH4)2CO3·H2O", "space_group": "Pnma", "share_of_atoms": 0.34, "formation_energy_eV_per_atom": -0.855, "structure_is_from": "OQMD"}, {"formula": "H2O", "space_group": "R-3", "share_of_atoms": 0.24, "formation_energy_eV_per_atom": -1.067, "structure_is_from": "the Materials Project"}], "energy_above_that_mixture_meV_per_atom": 194}, "structure": {"cell": {"a": 5.202, "b": 10.578, "c": 8.707, "beta": 102.62}, "sites": [["C", "2a", 0.0318, 0, 0.2972], ["C", "2a", 0.0182, 0.904, 0.7813], ["C", "2a", -0.0051, 0.5953, 0.5776], ["C", "2a", 0.0488, 0.3106, 0.1233], ["C", "2a", 0.1285, 0.7879, 0.0196], ["C", "2a", 0.1139, 0.4455, 0.3788], ["C", "2a", 0.2496, 0.9739, 0.8271], ["C", "2a", 0.2692, 0.0613, 0.6976], ["C", "2a", 0.2554, 0.6669, 0.6148], ["C", "2a", 0.3592, 0.858, 0.0652], ["C", "2a", 0.4222, 0.954, 0.9696], ["H", "2a", -0.0043, 0.5473, 0.8163], ["H", "2a", 0.0874, 0.7145, 0.0979], ["H", "2a", 0.1612, 0.1664, 0.4341], ["H", "2a", 0.1123, 0.4243, 0.7105], ["H", "2a", 0.2292, 0.9603, 0.3248], ["H", "2a", 0.229, 0.2564, 0.1591], ["H", "2a", 0.4288, 0.8028, 0.5341], ["H", "2a", 0.4894, 0.8376, 0.1775], ["H", "2a", 0.4014, 0.5104, -0.006], ["O", "2a", 0.2559, 0.7596, 0.5125], ["O", "2a", 0.3195, 0.4087, 0.4634], ["O", "2a", 0.439, 0.1372, 0.6884], ["O", "2a", 0.434, 0.6439, 0.7259], ["N", "2a", 0.0447, 0.0383, 0.5781]], "relaxed_in": "r²SCAN+rVV10", "before_relaxation": {"source": "a measured one from the Crystallography Open Database", "space_group": "P2_1", "cell": {"a": 5.482, "b": 10.64, "c": 9.034, "beta": 103.9}, "sites": [["C", "2a", 0.003, 0, 0.3077], ["C", "2a", 0.0062, 0.9068, 0.7805], ["C", "2a", 0.019, 0.5945, 0.571], ["C", "2a", 0.0551, 0.3165, 0.1255], ["C", "2a", 0.1139, 0.7973, 0.0144], ["C", "2a", 0.1224, 0.4458, 0.3768], ["C", "2a", 0.2234, 0.9782, 0.8256], ["C", "2a", 0.2393, 0.0645, 0.6992], ["C", "2a", 0.2686, 0.6641, 0.6072], ["C", "2a", 0.3289, 0.8687, 0.0594], ["C", "2a", 0.3876, 0.9613, 0.9662], ["H", "2a", 0.0304, 0.5408, 0.7899], ["H", "2a", 0.0811, 0.7349, 0.0791], ["H", "2a", 0.1128, 0.1575, 0.4326], ["H", "2a", 0.1164, 0.4336, 0.6948], ["H", "2a", 0.1698, 0.9656, 0.3307], ["H", "2a", 0.203, 0.2703, 0.1543], ["H", "2a", 0.4152, 0.7828, 0.5225], ["H", "2a", 0.4367, 0.8543, 0.1543], ["H", "2a", 0.4683, 0.5101, 0.003], ["O", "2a", 0.2759, 0.7499, 0.5035], ["O", "2a", 0.3176, 0.4078, 0.4588], ["O", "2a", 0.3946, 0.1417, 0.6909], ["O", "2a", 0.434, 0.6473, 0.7189], ["N", "2a", 0.0267, 0.0377, 0.5807]]}}, "measured": ["Measured at 294 K: a = 5.482 Å, b = 10.640 Å, c = 9.034 Å and β = 103.90° (Li and Liang, Acta Crystallographica E, 2006; COD 2211235). The relaxed volume is 8.6% smaller. In the measured cell, the relaxed fractional coordinates put every atom but H within 0.26 Å of its measured place, and every H within 0.36 Å. A measured place of H is often rough, above all where it was found with X-rays, which hardly see H and put it too near the atom that it is bonded to."], "notes_on_the_results": {"notes": ["DFT reaches this structure both by itself and after a learned potential has taken the relaxation's first steps. No distortion of lower symmetry was looked for, except any that an order of spins or orbitals brings, so the crystal may be unstable against one.", "Its volume ends 9% smaller than in the measured structure from which it began. The calculation leaves out thermal and zero-point expansion.", "The strongest bonds, judged by their lengths, form separate C₁₁H₉O₄N groups, and the shortest contact between those is H–O at 1.72 Å. Between atoms other than H it is O–O at 2.69 Å.", "No moments survive from a start with parallel spins.", "The band gap is indirect, from a point near k = (0.15, 0.01, 0.11) to the zone-boundary point k = (0.5, 0, 0). The least direct gap lies at a point near k = (0.4, 0, 0). Here k is in the reciprocal axes of the conventional cell."]}, "run_times": {"relaxation_and_ground_state": ["The learned potential PET-MAD, first guess at the structure, which DFT may not use (50 atoms): 20 s on 4 vCPUs (Intel Xeon).", "r²SCAN+rVV10 single point, 2 runs (50 atoms, 24 k-points, spin-polarised): 13 to 15 s each on 16 vCPUs (AMD EPYC).", "r²SCAN+rVV10 relaxation, 3 runs (50 atoms): from 21 s (12 k-points, 13 steps) to 43 s (24 k-points, 15 steps) on 16 vCPUs (AMD EPYC), summing to 91 s.", "r²SCAN+rVV10 single point with band energies, 3 runs (50 atoms, 24 k-points): from 15 s (bands at 15 k-points) to 35 s (bands at 80 k-points) on 16 vCPUs (AMD EPYC), summing to 76 s.", "Together these used 53 vCPU-minutes."]}}